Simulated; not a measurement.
{"formula": "SrCa2PbSe4", "space_group": "P2/m", "property": "refractive index and optical absorption", "method": {"name": "r²SCAN+rVV10 by independent particles, moved to HSE06's gap, without excitons, local fields, phonons or spin–orbit coupling", "program": "dft", "known_error": "In our tests on 54 crystals with direct gaps over 1.2 eV, it missed the refractive index measured below the gap by 3% on average, while Abbe numbers were about a quarter too high, and absorption near the edge was often only half the measured."}, "notes": ["If p, d or f levels of Pb form a band edge, spin–orbit coupling mixes them, which can brighten a weak or forbidden transition, though not one that parity forbids, and can shrink the spread between polarisations.", "The onsets share the error of HSE06's gap. In our tests on 56 compounds of Tl, Pb or Bi, HSE06 without spin–orbit coupling missed the measured gap by 0.5 eV on average, and was usually too wide.", "Coordinates of k are in the reciprocal axes of the conventional cell.", "The remaining notes are on the crystal's structure and ground state.", "The gap in r²SCAN+rVV10 is typically 20 to 30% too narrow, by our tests.", "With spin–orbit coupling a gap in r²SCAN+rVV10 is usually too narrow, so it needn't be nearer the real one than the gap without."], "caution": "Some of these results are doubtful; see the notes after them.", "structure": {"cell": {"a": 7.403, "b": 4.276, "c": 7.451, "beta": 109.37}, "sites": [["Sr", "1a", 0, 0, 0], ["Ca", "1f", 0, 0.5, 0.5], ["Ca", "1g", 0.5, 0, 0.5], ["Pb", "1e", 0.5, 0.5, 0], ["Se", "2m", 0.2457, 0, 0.7363], ["Se", "2n", 0.2547, 0.5, 0.2634]], "relaxed_in": "r²SCAN+rVV10", "starting_structure": "a calculated one from the Alexandria database"}, "values": {"refractive_index_at_long_wavelengths": 2.52, "electronic_permittivity": 6.36, "refractive_index_at_589_nm": 2.72, "refractive_index_at_589_nm_by_polarisation": {"at 5° from a": 2.69, "along b": 2.72, "nearly perpendicular to the ab plane": 2.74}, "birefringence_at_long_wavelengths": 0.037, "birefringence_at_589_nm": 0.052, "abbe_number": 10, "onset_of_direct_absorption_at_1_per_μm_eV": 3.07, "onset_above_band_gap_eV": 0.22, "onset_of_direct_absorption_at_10_per_μm_eV": 3.6, "direct_absorption_at_589_nm_per_μm": 0, "efficiency_of_an_ideal_solar_cell_0.5_μm_thick_by_direct_absorption_percent": 3.8}, "ground_state": {"method": "r²SCAN+rVV10", "program": "dft", "energy_above_hull_meV_per_atom": 19, "magnetic_order": "none"}, "notes_on_the_results": {"notes": ["Every transition is moved up by 0.29 eV, which makes the least direct gap 2.95 eV, as in HSE06. The band gap in HSE06 is 2.85 eV, and without phonons nothing is absorbed between the two.", "The transition across r²SCAN+rVV10's least direct gap, at the zone-boundary point k = (0.5, 0, 0), is weak: its Kane energy 2|p|²/m is 0.98 eV, as a mean over polarisations. The first transition at that point whose mean Kane energy is 1 eV or more lies 0.61 eV higher.", "Some polarisation reaches 1 per μm at 2.98 eV, and at 3.44 eV all of them do, a spread of 0.46 eV. The first polarisation lies at 53° from c and the last at 35° from a, 88° apart.", "Up to 10 eV, the mean ε₂, smoothed by 0.1 eV, has a peak of 14 at 4.7 eV.", "Sunlight (AM1.5G) offers 2.8 mA/cm² above the band gap of 2.85 eV, of which a film 500 nm thick on a mirror, with no reflection at its front, absorbs 1.6 by direct transitions. With only the radiative loss of a perfect absorber with that gap, a film's efficiency would be 3.8%.", "Spin–orbit coupling, which is left out, narrows the least direct gap by 0.41 eV, and may move the onsets by as much. The Abbe number would be lower, with the edge so near to blue light. A solar cell's efficiency could be far from this one."]}, "run_times": {"this_property": ["HSE06 single point with band energies (8 atoms, 48 k-points, bands at 4 k-points): 13 s on 16 vCPUs (AMD EPYC).", "r²SCAN+rVV10 single point with independent-particle optics (8 atoms, 80 k-points, 110 bands, k·p interpolation between the k-points): 2.3 min on 4 vCPUs (Intel Xeon).", "r²SCAN+rVV10 single point with independent-particle optics (8 atoms, 80 k-points, 1 k-point for the optics, 33 empty bands): 30 s on 4 vCPUs (Intel Xeon).", "Together these used 15 vCPU-minutes."]}}